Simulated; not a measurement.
{"series": "Ru(chd)(CO)3* → Ru(chd)(CO)2* + CO* (chd is 1,3-cyclohexadiene, C6H8) on RuAl(100)", "what_changes": "the layer that covers the face", "about": "These values are gathered from the members' own records, and the series may have further members that aren't given here. A pair of members is compared in the methods that have both. The methods disagree on it if two put it in opposite orders, each by more than any stated margin, and it's otherwise too close to tell if one is within that margin. Signs are counted likewise. A percentage is null where the mean size is within the margin. Agreement between methods doesn't show that they're right.", "quantities": [{"quantity": "the top above the free molecule, in eV", "methods_and_checks": ["Plane-wave PAW DFT. rev-vdW-DF2 made the structures and vibrations, from starts that learned potentials proposed, and r²SCAN+rVV10, optB88-vdW and RPBE are single points on those structures. optB88-vdW is close kin to rev-vdW-DF2, so their agreement shows little. RPBE has no dispersion, so it binds large fragments too weakly, to the slab and to each other. A star marks what is adsorbed. Energies are electronic, with no zero-point energy unless they say so. PET-MAD ran with D3 dispersion. A covered cell keeps its whole layer, and no barrier to getting through that is counted. Against 15 barriers of small molecules on Ru, Rh, Ir and NiAl, derived from measurements (three are those of functionals that match molecular beams, one of them RPBE), the mean absolute error was 0.41 eV (46% of the mean size) in rev-vdW-DF2, 0.50 (55%) in r²SCAN+rVV10, 0.35 (39%) in optB88-vdW and 0.16 (18%) in RPBE. On average rev-vdW-DF2 put the 7 from the gas 0.56 eV (77%) too low, the 5 splittings on the surface 0.29 eV (31%) too low and the 3 recombinations 0.28 eV (22%) too high. In rev-vdW-DF2, 29 differences between them of over 0.2 eV (0.87 on average) were 58% off, and 86% had the right sign. So rev-vdW-DF2 missed our pass mark (0.2 eV and 25%, with differences under 50% off and 85% right in sign). RPBE met it. Trends between faces are barely tested. No measured case had a halogen, a precursor or a large ligand, or was on Mo or a silicide. That check is of clean faces. Among spectators only two values were checked, water's binding among O on Ru and CO's barrier to burning among O on Rh (with 0.44 of a layer, against the measured 0.5), and the mean absolute error was 0.18 eV (20% of the mean size) in rev-vdW-DF2, 0.33 (37%) in r²SCAN+rVV10, 0.18 (21%) in optB88-vdW and 0.27 (30%) in RPBE. These are too few for a pass."], "members": [{"member": "none", "rev-vdW-DF2": -0.92, "r²SCAN+rVV10": -0.9, "optB88-vdW": -1.06, "RPBE": 0.92}, {"member": "chd*, 2 in the cell, or 1.2 a nm² (chd is 1,3-cyclohexadiene, C6H8)", "note": "Its own record lists doubts.", "rev-vdW-DF2": -0.43, "r²SCAN+rVV10": -0.45, "optB88-vdW": -0.61, "RPBE": 1.72}, {"member": "CH3CH(CH2)CH3*, 3 in the cell, or 1.9 a nm² (CH3CH(CH2)CH3 is isobutyl, C4H9)", "note": "Its own record lists doubts.", "rev-vdW-DF2": -1.1, "r²SCAN+rVV10": -1.09, "optB88-vdW": -1.34, "RPBE": 1.19}, {"member": "C2H5*, 7 in the cell, or 4.3 a nm²", "note": "Its own record lists doubts.", "rev-vdW-DF2": 0.59, "r²SCAN+rVV10": 0.42, "optB88-vdW": 0.38, "RPBE": 3.98}, {"member": "CH3*, 10 in the cell, or 6.2 a nm²", "rev-vdW-DF2": 1.02, "r²SCAN+rVV10": 0.73, "optB88-vdW": 0.95, "RPBE": 4.37}, {"member": "Al*, 24 in the cell, or 14.9 a nm²", "note": "Its own record lists doubts.", "rev-vdW-DF2": -0.97, "r²SCAN+rVV10": -1.38, "optB88-vdW": -1.08, "RPBE": 1.27}, {"member": "H*, 26 in the cell, or 16.1 a nm²", "note": "The saddle's mode hardly changes the reacting Ru–C distance, so it's mainly another motion, such as a turn, a slide or an approach to the slab. Its own record lists doubts.", "rev-vdW-DF2": -1.83, "r²SCAN+rVV10": -2.51, "optB88-vdW": -1.74, "RPBE": 0.78}, {"member": "Ru*, 36 in the cell, or 22.3 a nm²", "note": "Its own record lists doubts.", "rev-vdW-DF2": -4.91, "r²SCAN+rVV10": -5.01, "optB88-vdW": -4.72, "RPBE": -2.21}], "agreement": {"margin": 0.05, "all methods but RPBE": {"on_each_member's_sign": {"agree": 8, "disagree": 0}, "on_each_pair's_order": {"agree": 26, "disagree": 1, "too_close_to_tell": 1}}, "all methods": {"on_each_member's_sign": {"agree": 3, "disagree": 5}, "on_each_pair's_order": {"agree": 25, "disagree": 3}}, "r²SCAN+rVV10 against rev-vdW-DF2": {"on_each_member's_sign": {"agree": 8, "disagree": 0}, "on_each_pair's_order": {"agree": 26, "disagree": 1, "too_close_to_tell": 1}, "mean_difference": -0.205, "mean_absolute_difference_as_percent_of_the_mean_size": 14.4, "mean_absolute_difference_in_changes_between_members_as_percent_of_their_mean_size": 14.2}, "optB88-vdW against rev-vdW-DF2": {"on_each_member's_sign": {"agree": 8, "disagree": 0}, "on_each_pair's_order": {"agree": 27, "disagree": 0, "too_close_to_tell": 1}, "mean_difference": -0.0837, "mean_absolute_difference_as_percent_of_the_mean_size": 10.5, "mean_absolute_difference_in_changes_between_members_as_percent_of_their_mean_size": 8.7}, "RPBE against rev-vdW-DF2": {"on_each_member's_sign": {"agree": 3, "disagree": 5}, "on_each_pair's_order": {"agree": 26, "disagree": 1, "too_close_to_tell": 1}, "mean_difference": 2.57, "mean_absolute_difference_as_percent_of_the_mean_size": 174.8, "mean_absolute_difference_in_changes_between_members_as_percent_of_their_mean_size": 33.3}}}]}